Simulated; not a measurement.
{"formula": "Li2Cu2IrO6", "space_group": "C2/m", "property": "magnetic ground state among collinear orders", "method": {"name": "r²SCAN", "program": "dft", "known_error": "On insulators without a U in our tests, it told rightly whether a magnet has a net moment or is an antiferromagnet in 124 of 135, missed measured ordered moments by 0.4 μB on average, and gave an order to 9 of 22 that really have none. Its competing phases and elements may have used any of our builds. Put on one zero, their energies agreed within 0.13 meV per atom in nine of ten, but about one magnetic run in fifty ended in another state."}, "notes": ["The moments are spins alone, and a site's is that within a sphere whose radius is about 0.4 of its atom's shortest bond. That holds only a third to three quarters of a 4d or 5d ion's spin.", "A label such as O1 counts that element's sites, in the structure's order.", "The values with spin–orbit coupling rest on a further run, with no atom moved and the spins started along c. All the others leave it out.", "r²SCAN binds monovalent Cu in oxides too weakly against divalent Cu and the metal, by about 0.1 eV for each Cu atom in our test against measurement. So it makes Cu₂O unstable against CuO and Cu, though the real one is stable.", "With spin–orbit coupling a gap in r²SCAN is usually too narrow, so it needn't be nearer the real one than the gap without.", "The magnetic orders were compared without spin–orbit coupling, which is strong on Ir, and can change which is lowest."], "caution": "Some of these results are doubtful; see the notes after them.", "structure": {"cell": {"a": 5.576, "b": 8.539, "c": 5.277, "beta": 115.89}, "sites": [["Li", "4g", 0, 0.1835, 0], ["Cu", "4h", 0, 0.3378, 0.5], ["Ir", "2c", 0, 0, 0.5], ["O", "4i", 0.2331, 0, 0.3064], ["O", "8j", 0.2091, 0.1685, 0.7375]], "relaxed_in": "r²SCAN", "starting_structure": "a calculated one, made by putting other elements into a structure from the Materials Project or the Crystallography Open Database and relaxing it with the learned potential PET-OMat"}, "values": {"magnetic_order": "antiferromagnetic", "kind_of_order_is_decided_in_this_method": true, "net_moment_μB_per_formula_unit": 0.0, "site_moments_μB": {"Cu": [0.6, -0.6], "Ir": [0.97, -0.97], "O1": [0.06, -0.06], "O2": [0.27, -0.27]}, "with_spin_orbit": {"sizes_of_spin_moments_μB": {"Cu": 0.6, "Ir": 0.91, "O": {"from": 0.06, "to": 0.26}}}, "without_it_on_the_same_k_points": {"sizes_of_spin_moments_μB": {"Cu": 0.6, "Ir": 0.97, "O": {"from": 0.06, "to": 0.27}}}, "list_of_orders": [{"order": "the ground state's order (spins opposed in none of the Cu–Cu pairs at 2.77 Å, none of the Cu–Ir pairs at 2.88 Å, all at 3.11 Å and none at 4.97 Å)", "energy_meV_per_magnetic_atom": -68}, {"order": "spins opposed in all of the Cu–Cu pairs at 2.77 Å, none of the Cu–Ir pairs at 2.88 Å, half at 3.11 Å and half at 4.97 Å", "energy_meV_per_magnetic_atom": -35}, {"order": "spins opposed in none of the Cu–Cu pairs at 2.77 Å, none of the Cu–Ir pairs at 2.88 Å, none at 3.11 Å and all at 4.97 Å", "energy_meV_per_magnetic_atom": -3.0}, {"order": "parallel spins", "energy_meV_per_magnetic_atom": 0}, {"order": "Cu opposed to Ir (spins opposed in none of the Cu–Cu pairs at 2.77 Å, all of the Cu–Ir pairs at 2.88 Å, all at 3.11 Å and all at 4.97 Å)", "energy_meV_per_magnetic_atom": 34}]}, "ground_state": {"method": "r²SCAN", "program": "dft", "energy_above_hull_meV_per_atom": 60}, "notes_on_the_results": {"notes": ["By their coarse meshes of k-points, the list's energies can be several meV off.", "Spins are parallel out to 2.88 Å, and opposed in all of the Cu–Ir pairs at 3.11 Å and in all of the Cu–Cu pairs at 3.17 Å.", "This is the lowest state found from 20 collinear starts. The list's distances and energies, per Cu or Ir atom, are from rougher runs with fewer k-points, on one structure close to the final one. With the two compared states relaxed and with the full k-points, this state lies 84 meV per Cu or Ir atom below the state that parallel spins led to. Some spins of a parallel start turned over by themselves, so there is no relaxed parallel state to compare with. The list leaves out further states, from +53 up. In the list, the states at −35, −3.0, 0 and +34 are metals.", "Without a U, the gap in r²SCAN of a compound with moments on an open d shell can be several times too narrow."]}}